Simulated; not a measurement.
{"formula": "Be3N2", "space_group": "Ia-3", "property": "Seebeck coefficient against doping and temperature", "of": {"carriers": "holes"}, "method": {"name": "Boltzmann equation at a constant relaxation time, on HSE06's bands with spin–orbit coupling, as our own script fitted them to its levels and r²SCAN's", "program": "The DFT code and BoltzTraP2 26.3.1", "known_error": "In our only tests with gaps over 1 eV in r²SCAN, on three oxides and TiCoSb, whose gaps reach 2.2 eV, it fell short of all 14 measured coefficients, typically by a third."}, "notes": ["BoltzTraP2 interpolated the bands from 164 k-points that symmetry leaves distinct, and misses further points near the edges by about 1 meV.", "Each mass is that of one parabolic band with as many holes and the same conductivity or Seebeck coefficient.", "While one sign of carrier conducts, the coefficient depends on how the relaxation time changes with energy, and not on its length. The second set of values has scattering in proportion to the density of states, which in doped crystals missed measurements by more, nearly always falling short, and sometimes had the wrong sign.", "Doping only moves the Fermi level in the static crystal's bands, which is crude at 10²¹ per cm³. Phonon drag and polarons are left out, and whether the crystal can be so doped or so heated isn't calculated.", "The remaining notes are on the crystal's structure and ground state.", "The gap in r²SCAN is typically 20 to 30% too narrow, by our tests."], "caution": "Some of these results are doubtful; see the notes after them.", "structure": {"cell": {"a": 8.114}, "sites": [["Be", "48e", 0.1043, 0.1361, 0.6302], ["N", "8a", 0, 0, 0], ["N", "24d", 0.271, 0, 0.25]], "relaxed_in": "r²SCAN", "starting_structure": "a measured one from the Crystallography Open Database"}, "values": {"net_doping_per_cm3": [1e+18, 1e+19, 1e+20, 1e+21], "seebeck_coefficient_microvolt_per_K": {"300 K": [643, 445, 251, 87], "600 K": [728, 530, 333, 148], "900 K": [774, 576, 378, 187]}, "seebeck_coefficient_with_scattering_by_density_of_states_microvolt_per_K": {"300 K": [586, 389, 204, 63], "600 K": [683, 485, 290, 114], "900 K": [732, 534, 337, 150]}, "conductivity_over_relaxation_time_1e18_per_ohm_m_s": {"300 K": [0.026, 0.26, 2.7, 27], "600 K": [0.027, 0.27, 2.7, 27], "900 K": [0.026, 0.26, 2.6, 26]}, "fermi_level_below_the_valence_band_top_eV": {"300 K": [-0.12, -0.06, 0.0, 0.12], "600 K": [-0.3, -0.18, -0.06, 0.1], "900 K": [-0.5, -0.33, -0.14, 0.07]}, "conductivity_mass_in_electron_masses": {"300 K": [1.1, 1.1, 1.1, 1.0], "600 K": [1.1, 1.1, 1.1, 1.1], "900 K": [1.1, 1.1, 1.1, 1.1]}, "seebeck_mass_in_electron_masses": {"300 K": [3.2, 3.2, 3.2, 3.1], "600 K": [3.1, 3.1, 3.1, 3.0], "900 K": [2.9, 2.9, 2.9, 2.9]}, "highest_power_factor_over_relaxation_time_1e10_W_per_m_K2_s": {"300 K": 23, "600 K": 58, "900 K": 90}, "doping_at_that_power_factor_per_cm3": {"300 K": 4e+20, "600 K": 1e+21, "900 K": 1e+21}, "seebeck_coefficient_at_that_power_factor_microvolt_per_K": {"300 K": 137, "600 K": 148, "900 K": 187}, "gap_of_these_bands_eV": 4.56}, "ground_state": {"method": "r²SCAN", "program": "dft", "energy_above_hull_meV_per_atom": 0, "magnetic_order": "none"}, "notes_on_the_results": {"notes": ["The bands are r²SCAN's, corrected by a fit to HSE06's own levels at 34 k-points. Near the edges the fit misses a point that is left out of it by about 1 meV, on average.", "The bands have a gap of 4.56 eV, against a gap of 3.98 eV in r²SCAN with spin–orbit coupling.", "Within 0.3 eV of their top, the valence bands have maxima at Γ (one valley, shared by 2 bands) and at Γ (one valley, 0.02 eV lower).", "The highest power factor is sought among the dopings of 10¹⁷ to 10²¹ per cm³ that give the coefficient the carriers' own sign, and leave the Fermi level within 0.5 eV of the gap. At 600 and 900 K it is still rising at one of those limits."]}, "run_times": {"this_property": ["r²SCAN+SOC single point with band energies, 5 runs (40 atoms, 32 k-points): from 10 s (bands at 4 k-points) to 39 s (bands at 63 k-points) on 16 vCPUs (AMD EPYC), summing to 1.8 min.", "Gaussian-process model of a hybrid's correction to the bands, 3 runs: 1 s each on 4 vCPUs (AMD EPYC), summing to 3 s.", "HSE06+SOC single point with band energies, 3 runs (40 atoms, 3×3×3 k-mesh, light settings): from 75 s (bands at 9 k-points) to 2.2 min (bands at 12 k-points) on 16 vCPUs (AMD EPYC), summing to 5.0 min.", "BoltzTraP2, band interpolation and Boltzmann transport (40 atoms, 11 bands, 164 irreducible k-points): 4 s on 4 vCPUs (AMD EPYC).", "BoltzTraP2, band interpolation and search for valleys (40 atoms, 11 bands, 164 irreducible k-points): 2 s on 4 vCPUs (AMD EPYC).", "Together these used 1.8 vCPU-hours."]}}